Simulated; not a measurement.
{"formula": "Sn2Se3", "space_group": "R-3c", "property": "electric field gradients and quadrupole couplings", "method": {"name": "r²SCAN+rVV10", "program": "dft", "known_error": "In our tests on 74 crystals, 83 quadrupole couplings of various elements lay typically 10% from the measured ones, and within 25% four times in five, though small ones can be far off."}, "notes": ["The gradients are for atoms at rest. Vzz is the tensor's principal value of largest size.", "Spin–orbit coupling is left out, which can move the gradients at and beside Sn. In our tests it moved some heavy elements' by next to nothing, and Bi's in Bi₂Se₃ by over half."], "caution": "Some of these results are doubtful; see the notes after them.", "values": {"sites": {"Sn": {"Vzz_1e21_V_per_m2": 1.35, "asymmetry": 0.0}, "Se": {"Vzz_1e21_V_per_m2": -25.8, "asymmetry": 0.42, "Vzz_axis": "at 81° to its shortest bond (to Sn)"}}}, "structure": {"cell": {"a": 6.951, "c": 19.609}, "sites": [["Sn", "12c", 0, 0, 0.1558], ["Se", "18e", 0.3177, 0, 0.25]], "relaxed_in": "r²SCAN+rVV10", "starting_structure": "a calculated one from the Alexandria database"}, "ground_state": {"method": "r²SCAN+rVV10", "program": "dft", "energy_above_hull_meV_per_atom": 130, "magnetic_order": "none"}, "notes_on_the_results": {"notes": ["By Löwdin's projections, Se's p orbital along the axis of Vzz holds 1.70 electrons, and the two across it 1.39 each on average. These counts move charge from anions to cations, so they compare only between sites with like neighbours, and to about 0.03 electron. In our tests such counts followed large changes of a gradient, but not always those of about 10%.", "At Sn, a coarser mesh of k-points may change the gradient by up to a quarter, or by 0.04 × 10²¹ V/m² where it is small.", "The remaining notes are on the crystal's structure and ground state.", "Another structure of this formula, one built by analogy with a form of Sn₂S₃, in space group Pnma, lies 125 meV per atom below the crystal."]}, "run_times": {"this_property": ["r²SCAN+rVV10 single point with electric field gradients, 2 runs (10 atoms): 17 s (9×9×9 k-mesh) and 26 s (12×12×12 k-mesh) on 16 vCPUs (AMD EPYC).", "r²SCAN+rVV10 single point (10 atoms, 7×7×7 k-mesh): 13 s on 16 vCPUs (AMD EPYC).", "Together these used 15 vCPU-minutes."]}}